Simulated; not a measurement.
{"formula": "LaIrSi", "space_group": "P2_1/c", "property": "Mössbauer parameters", "of": {"nucleus": "193Ir"}, "method": {"name": "r²SCAN", "program": "dft", "known_error": "These runs use's own PAW data, which differ from the ground state's."}, "notes": ["Spin–orbit coupling is left out, which can move the gradients at and beside Ir. In our tests it moved some heavy elements' by next to nothing, and Bi's in Bi₂Se₃ by over half."], "caution": "The crystal's structure or ground state is in some doubt; see the notes after the results.", "values": {"sites": {"Ir": {"isomer_shift_mm_per_s": 1.24, "quadrupole_splitting_mm_per_s": 7.65, "Vzz_1e21_V_per_m2": 48.8, "asymmetry": 0.31, "Vzz_axis": "at 78° to its shortest bond (to Si)"}}}, "structure": {"cell": {"a": 6.134, "b": 6.455, "c": 7.767, "beta": 121.82}, "sites": [["La", "4e", 0.2031, 0.1285, 0.4006], ["Ir", "4e", 0.3607, 0.606, 0.3112], ["Si", "4e", 0.2854, 0.6311, 0.581]], "relaxed_in": "r²SCAN", "starting_structure": "a calculated one from the Alexandria database"}, "ground_state": {"method": "r²SCAN", "program": "dft", "energy_above_hull_meV_per_atom": 53, "magnetic_order": "none"}, "notes_on_the_results": {"notes": ["The parameters are for atoms at rest. Velocities are for the γ ray of 73 keV. The splitting has the sign of eQVzz, for the ground level's tabulated quadrupole moment Q of +751 mb (Stone, IAEA, INDC(NDS)-0833, 2021).", "By Löwdin's projections in the DFT code, Ir's d orbitals hold 8.13 electrons, and dxy + dx²−y² − (dxz + dyz)/2 − dz² is −0.18, with z along the axis of Vzz. These counts move charge from anions to cations, so they compare only between sites with like neighbours, and to about 0.03 electron. A positive imbalance makes Vzz more positive, but uneven p orbitals, which aren't counted, often outweigh it.", "The isomer shift is against Ir metal, from the density at the nucleus by a straight line that is fitted to the measured shifts of 7 sites. So few sites make the known error itself unsure, and five of them are complex ions, which we calculated in salts of our own choice.", "The remaining notes are on the crystal's structure and ground state.", "The crystal lies 53 meV per atom above another structure of this formula, a measured one (COD 2107015) in space group P2_13."]}, "run_times": {"this_property": ["r²SCAN single point with electric field gradients (12 atoms, 720 k-points): 2.7 min on 4 vCPUs (Intel Xeon).", "r²SCAN single point with electric field gradients on a coarser k-mesh as a check (12 atoms, 336 k-points): 67 s on 4 vCPUs (Intel Xeon).", "r²SCAN single point (12 atoms, 336 k-points): 13 s on 16 vCPUs (AMD EPYC).", "Together these used 19 vCPU-minutes."]}}